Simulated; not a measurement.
{"formula": "Ag2MnF6", "space_group": "P4_2/mnm", "property": "lattice thermal conductivity", "of": {"temperature_K": 300}, "method": {"name": "harmonic phonons by finite displacements in r²SCAN+U", "program": "Our DFT code for the forces and phonopy 4.13 for the interpolation, with our own scripts for the force constants and sums", "known_error": "In our tests of r²SCAN, 11 of 136 crystals with a measured structure had an imaginary mode, and in 7 crystals whose lowest mode was at 20i to 73i cm⁻¹, VASP's lay within 9 cm⁻¹ of it."}, "notes": ["The remaining notes are on the crystal's structure and ground state.", "In our tests on five chlorides and bromides, the gap in r²SCAN with a U was up to 1.5 eV too narrow. We have tested no fluoride, whose gap may be several eV too narrow.", "r²SCAN+U can choose the wrong magnetic order, or give one to a crystal that really has none."], "caution": "Some of these results are doubtful; see the notes after them.", "values": {"conductivity_W_per_m_K": null}, "structure": {"cell": {"a": 5.097, "c": 10.117}, "sites": [["Ag", "4e", 0, 0, 0.3409], ["Mn", "2a", 0, 0, 0], ["F", "4f", 0.2529, 0.2529, 0], ["F", "8j", 0.3241, 0.3241, 0.369]], "relaxed_in": "r²SCAN+U (U = 1.7 eV on Mn)", "starting_structure": "a calculated one from the Alexandria database"}, "ground_state": {"method": "r²SCAN+U", "program": "our DFT code", "energy_above_hull_meV_per_atom": 0, "magnetic_order": "ferromagnetic"}, "notes_on_the_results": {"notes": ["No conductivity was calculated, since the Boltzmann equation needs every phonon to be real.", "There are imaginary modes at 4 of the 6 wavevectors that were calculated. The lowest calculated mode is 27i cm⁻¹ at Γ. It has 100% of its kinetic energy on F, and moves the atoms mostly perpendicular to c. F moves furthest. So the crystal would distort at 0 K, unless zero-point motion prevents it. Heat can make such a structure stable, which harmonic phonons can't show."]}, "run_times": {"this_property": ["Our DFT code, r²SCAN+U single point (18 atoms, 128 k-points, spin-polarised): 40 s on 4 vCPUs (AMD EPYC).", "Our DFT code, r²SCAN+U single point, 41 runs (spin-polarised): from 30 s (18 atoms, 128 k-points) to 94 s (36 atoms, 64 k-points) on 16 vCPUs (AMD EPYC), summing to 44 min.", "Our DFT code, PBEsol+U single point, 2 runs (18 atoms, spin-polarised): 17 s (75 k-points) and 24 s (144 k-points) on 4 vCPUs (AMD EPYC).", "Our DFT code, PBEsol+U relaxation, 2 runs (18 atoms, spin-polarised): 9 s (64 k-points, 2 steps) and 15 s (75 k-points, 7 steps) on 16 vCPUs (AMD EPYC).", "Our DFT code, PBEsol+U single point with band energies, 2 runs (18 atoms, 144 k-points, spin-polarised): 15 s (bands at 72 k-points) and 15 s (bands at 35 k-points) on 16 vCPUs (AMD EPYC).", "Our DFT code, PBEsol+U single point with band energies, 2 runs (18 atoms, 144 k-points, spin-polarised): 27 s (bands at 12 k-points) and 34 s (bands at 10 k-points) on 4 vCPUs (AMD EPYC).", "Our DFT code, PBEsol+U DFPT permittivity and Born charges with their ground state (18 atoms, 144 k-points, further k-points of its own for the field's response, spin-polarised): 65 s on 16 vCPUs (AMD EPYC).", "phonopy, phonon spectrum and thermal properties from given force constants (18 atoms): 3 s on 4 vCPUs (AMD EPYC).", "phonopy, phonon density of states from given force constants (18 atoms): 2 s on 4 vCPUs (AMD EPYC).", "Together these used 12 vCPU-hours."]}}